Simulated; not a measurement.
{"formula": "MgCd4Te5", "space_group": "R3m", "property": "point defect", "of": {"defect": "Te vacancy", "site": ["Te", "3a", 0, 0, 0.5499]}, "method": {"name": "DD-RSH-CAM supercell at one k-point, with the atoms held where r²SCAN+rVV10 left them after a search in PBEsol, and corrected for its size", "program": "VASP 6.6.1, with our DFT code for the band gap and the permittivities, and pydefect 0.10.1 for the correction", "known_error": "Seven anion vacancies' levels were 0.2 eV from measured ones on average."}, "notes": ["VASP then ran DD-RSH-CAM on six of the defect's structures and on the perfect cell, with the atoms held. Those are the states that were stable in r²SCAN or might become so, and the hybrid hasn't tested any other charge. The valence-band top is the perfect cell's highest level, moved by r²SCAN's step from its k-point to the true top, and the gap of 2.2 eV is DD-RSH-CAM's by our DFT code. These values leave out spin–orbit coupling, which narrows the ground state's gap by 0.26 eV. DD-RSH-CAM's share of exact exchange falls from 100% at short range to 14% at long range, which is the inverse of the crystal's electronic permittivity, and is half way between at 0.4 Å.", "Only the nearest neighbours are listed, so longer bonds may be left out.", "The remaining notes are on the crystal's structure and ground state.", "The gap in r²SCAN+rVV10 is typically 20 to 30% too narrow, by our tests.", "With spin–orbit coupling a gap in r²SCAN+rVV10 is usually too narrow, so it needn't be nearer the real one than the gap without."], "caution": "Some of these results are doubtful; see the notes after them.", "structure": {"cell": {"a": 4.601, "c": 56.287}, "sites": [["Mg", "3a", 0, 0, 0], ["Cd", "3a", 0, 0, 0.1998], ["Cd", "3a", 0, 0, 0.3991], ["Cd", "3a", 0, 0, 0.6001], ["Cd", "3a", 0, 0, 0.7995], ["Te", "3a", 0, 0, 0.1496], ["Te", "3a", 0, 0, 0.3488], ["Te", "3a", 0, 0, 0.5499], ["Te", "3a", 0, 0, 0.7493], ["Te", "3a", 0, 0, 0.9504]], "relaxed_in": "r²SCAN+rVV10", "starting_structure": "a calculated one from the Alexandria database"}, "values": {"host_band_gap_eV": 2.23, "stable_charges": [2, 0, -2], "further_charges_may_be_stable": true, "transition_levels": [{"charges": "+2/0", "above_valence_band_eV": 1.19, "below_conduction_band_eV": 1.04}, {"charges": "0/-2", "above_valence_band_eV": 2.02, "below_conduction_band_eV": 0.21}]}, "ground_state": {"method": "r²SCAN+rVV10", "program": "our DFT code", "energy_above_hull_meV_per_atom": 1, "magnetic_order": "none"}, "notes_on_the_results": {"notes": ["Charges from +2 to −2 were calculated, in a supercell of 70 atoms whose images lie 12.2 Å apart. There, at one mean-value k-point, away from Γ, VASP relaxed 15 defect structures with PBEsol, and then, with r²SCAN+rVV10, the best at each charge that the defect held. A relaxation stops, often at its first step in the second functional, once it is predicted to gain under 4 meV more in the first or 8 meV in the second, and that gain is counted. One that runs out of steps may have up to 50 meV left. The size correction (after Kumagai and Oba) uses a static permittivity of 9.6 to 9.8 by axis. Of three sites it is on the one that is lowest at a charge of +2, by 0.03 and 0.47 eV in PBEsol. Its other charges were started only there, and on another site its levels may differ. Of the five sites that Te has, only three were calculated.", "As the Fermi level rises through the gap, the defect's charge goes from +2 to 0, then −2. (+2/0) lies 1.19 eV above the valence-band top and 1.04 eV below the conduction-band bottom. It takes more than one electron at once (negative U), and there the charge +1 lies 0.49 eV higher. (0/−2) lies 2.02 eV above the valence-band top and 0.21 eV below the conduction-band bottom. It takes more than one electron at once, but there the charge −1 lies 0.08 eV higher, so near that a negative U isn't shown.", "Counting from the valence-band top, the study from r²SCAN+rVV10's energies, in HSE06's gap of 1.8 eV, has (+2/0) at 0.76 eV; (0/−2) at 1.57 eV. That puts (+2/0) 1.02 eV and (0/−2) 0.21 eV below HSE06's conduction-band bottom.", "At a charge of +2, its 4 nearest Cd (at first 2.82 Å away) move about 0.75 Å outwards. At a charge of 0, its 4 nearest Cd (at first 2.82 Å away) move by up to 0.7 Å outwards and 0.8 Å inwards. At a charge of −2, one Cd atom nearby moves 1.0 Å towards the site, and then has 1 Cd at 2.77 Å and 3 Te at 2.97 to 3.22 Å, while 3 other Cd atoms move 0.8 to 1.0 Å towards the site.", "That near the conduction-band bottom, and at so high a charge, (0/−2) may not lie in the gap at all, given the error of the correction for the cell's size."]}, "run_times": {"this_property": ["Our DFT code, r²SCAN DFPT permittivity and Born charges with their ground state (10 atoms, 100 k-points, further k-points of its own for the field's response): 88 s on 16 vCPUs (AMD EPYC).", "Our DFT code, RPA@r²SCAN dielectric matrix at one q-point with its ground state (10 atoms, 4 k-points, 1,435 empty bands, 150 eV screening cutoff): 39 s on 16 vCPUs (AMD EPYC).", "Our DFT code, DD-RSH-CAM single point (10 atoms, 49 k-points): 1.8 min on 16 vCPUs (AMD EPYC).", "Our DFT code, r²SCAN single point, 2 runs (10 atoms): 10 s (25 k-points) and 19 s (128 k-points) on 4 vCPUs (AMD EPYC).", "Our DFT code, r²SCAN single point with band energies, 3 runs (10 atoms): from 15 s (25 k-points, bands at 7 k-points) to 30 s (64 k-points, bands at 4 k-points) on 4 vCPUs, summing to 71 s.", "Our DFT code, HSE06 single point (10 atoms, 49 k-points): 62 s on 16 vCPUs (AMD EPYC).", "Our DFT code, r²SCAN DFPT Γ-point phonons, permittivity and Born charges with their ground state (10 atoms, 100 k-points, further k-points of its own for the field's response): 2.1 min on 16 vCPUs (AMD EPYC).", "pydefect, finite-size charge corrections, 27 runs: 2 to 4 s each on 4 vCPUs, summing to 65 s.", "Its runs, timed or not, include those on the perfect crystal, and the semilocal search for the defect's structures."]}}